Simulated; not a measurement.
{"film": "amorphous In–Ga–Zn oxide (In:Ga:Zn = 1:2:1)", "defect": "one added H", "method": "Plane-wave PAW DFT in VASP 6.6.1, with the potentials In_d, Ga_d_GW, Zn, O and H, at 450 eV, in a periodic amorphous cell of about 72 metal atoms, made self-consistent at the one k-point (¼, ¼, ¼). Each run begins with a rough one in PBEsol, which in a charged cell gives a BRMIX warning, as it starts from neutral atoms. Every run is a single point at a structure that r²SCAN relaxed in our DFT code, in a cell that a learned potential had quenched. A defect's structure is a minimum from a search about one site. It needn't be the lowest there, nor its charge the stable one. The cell has one defect for about 100 O, and a uniform background cancels any charge. Its O are matched to the perfect film's by the least movement, which also names any vacant site, and a distance from the defect is from the nearest of that site and its H. r²SCAN and LAK are meta-GGAs, and HSE06 is a screened hybrid. A quadrupole coupling, as NMR sees it, is C_Q = eQV_zz/h, where V_zz is the largest principal value in size of the electric field gradient at the nucleus, with the atoms at rest and no spin. η is that tensor's asymmetry, from 0 to 1, and near 1 the sign of C_Q means little. Q is 2.85783 for ²H, −25.58 for ¹⁷O, 772 for ¹¹⁵In, 107 for ⁷¹Ga and 122 for ⁶⁷Zn, in mb (Pyykkö, Mol. Phys. 116, 1328, 2018), the last good to 8%. The cores are frozen, so their polarisation is left out. The atoms described are any H, any hydroxyl's O, the nearest metal to any H on metal and, where electrons are trapped, the nearby metal or pair of metals whose spheres gain most s electrons in r²SCAN. Beside an H, those must also match the metals that hold the electrons in our DFT code. If that leaves no O or no metal, the most changed one is added, which is that within 4 Å whose 1s level the defect moves most, up or down. In, Ga and Zn count as bonded to O within 2.65, 2.35 and 2.5 Å, and to H within 2.45, 2.2 and 2.25, and H to O within 1.3.", "film's_making": "The film is modelled by 8 cubic, periodic and stoichiometric cells of 171 atoms, with no surface and no hydrogen of their own. A learned potential cooled each from a melt, at 10 K/ps from 1,900 to 700 K, at no pressure. r²SCAN relaxed the cells to zero pressure, though a cube keeps a shear stress of about 1 GPa, and aged them: it put a vacancy (neutral, and +2) or a proton at each O, or a hydride beside each metal atom, relaxed, undid that and relaxed again, and kept any form that was over 0.04 eV lower with no O–O or metal–metal bond. A wider search can still find lower ones. A sputtered or ALD film isn't made so, and its structure may differ.", "known_errors": "Against PySCF's r²SCAN with all electrons in 11 small molecules, the gradients at In, Ga and Zn were on average 10 to 12% too small with the usual potentials, and 2 to 4% with semicore ones, which free the next s and p shells. With either they were about 4% too small at O, and 3% too large at H. In four cells of amorphous InGaZnO₄, semicore potentials raised In's by 10%, Ga's by 9% and Zn's by 4%. No value here is corrected for that. In five defects' cells with the usual potentials, a cutoff of 600 eV or four k-points moved an element's in r²SCAN by under 1% on average. No larger cell was tried, and no second code has repeated a film.", "lab_check": "Against seven measured couplings of Zn, Ga and O in crystalline oxides and hydroxides, r²SCAN's median miss was 20%, which misses our bar of 15%, LAK's 20% and HSE06's 18%. r²SCAN's were 20 to 26% too small at three Ga, 43% at the one Zn, and up to 17% too large at three O. With semicore potentials, which we tried afterwards, its median miss was 18%. We found none at In or H, or in a film.", "series": "Quadrupole couplings: added H atoms in amorphous In–Ga–Zn oxide (In:Ga:Zn = 1:2:1)", "cell": {"name": "cell 5, site 157", "atoms_with_no_defect": "In18 Ga36 Zn18 O99", "side_Å": 13.03, "film's_density_g/cm³": 5.66}, "charge": "+1", "hydrogen_is": "a hydroxyl", "atoms_within_4_Å_of_the_defect_or_described_below,_by_their_numbers_in_this_cell,_xyz_in_Å": "H 171: 0.00 0.00 0.00; O 157: -0.59 -0.55 0.56; O 167: 0.58 0.56 -1.60; Zn 68: -2.06 0.89 0.71; Ga 33: -1.06 -0.27 -2.11; O 154: 2.11 0.25 1.37; In 2: 0.51 -0.55 2.47; In 7: 2.53 -0.28 -0.58; O 132: -2.30 0.81 -1.20; In 13: -0.05 -2.73 -0.04; O 149: 1.98 -2.25 -0.29; O 103: -0.72 -2.09 -2.07; O 145: -1.49 2.65 1.25; Ga 24: 0.44 2.14 -2.58; O 74: 0.09 1.45 3.08; O 147: 0.59 -2.66 2.09; Zn 58: 0.37 2.97 1.91; O 166: -3.35 -0.08 1.70; O 118: 3.23 1.59 -1.50", "nuclei": [{"nucleus": "²H of atom 171", "is": "a hydroxyl's H", "neighbours_(and_how_many_O_each_metal_has)": "nearest O at 0.983 and 1.79 Å; its O has Zn at 2.06 Å (4 O), In at 2.20 Å (6 O), In at 2.32 Å (6 O)", "C_Q_MHz": {"r²SCAN": 0.235, "LAK": 0.234, "HSE06": 0.237}, "η": {"r²SCAN": 0.02, "LAK": 0.02, "HSE06": 0.02}}, {"nucleus": "¹⁷O of atom 157", "is": "a hydroxyl's O", "neighbours_(and_how_many_O_each_metal_has)": "Zn at 2.06 Å (4 O), In at 2.20 Å (6 O), In at 2.32 Å (6 O); H at 0.983 Å", "from_the_defect_Å": 0.98, "in_the_perfect_film": "Zn at 1.99 Å (4 O), In at 2.16 Å (6 O), Ga at 2.18 Å (5 O), In at 2.23 Å (6 O)", "moved_from_there_Å": 0.27, "in_the_perfect_film_in_r²SCAN": {"C_Q_MHz": 4.97, "η": 0.48}, "C_Q_MHz": {"r²SCAN": -4.93, "LAK": -5.33, "HSE06": -4.91}, "η": {"r²SCAN": 0.53, "LAK": 0.48, "HSE06": 0.52}}, {"nucleus": "¹¹⁵In of atom 13", "is": "the most changed metal within 4 Å", "neighbours": "O at 2.10, 2.12, 2.14, 2.22, 2.24 and 2.32 Å; nearest metal In at 3.07 Å", "from_the_defect_Å": 2.73, "in_the_perfect_film": "O at 2.12, 2.12, 2.16, 2.16, 2.23 and 2.23 Å; nearest metal In at 3.03 Å", "moved_from_there_Å": 0.03, "in_the_perfect_film_in_r²SCAN": {"C_Q_MHz": 177, "η": 0.32}, "C_Q_MHz": {"r²SCAN": 200, "LAK": 196, "HSE06": 211}, "η": {"r²SCAN": 0.97, "LAK": 0.97, "HSE06": 0.97}}], "other_atoms_within_4_Å": {"columns": "the atom (and its neighbours), its distance from the defect in Å, C_Q in MHz in the perfect film in r²SCAN, the same here in r²SCAN, LAK and HSE06, and η here in r²SCAN", "rows": ["O 167 (InGa2) 1.79 5.72 5.02 4.61 5.29 0.57", "Zn 68 (4 O) 2.35 17.3 24.8 25.3 25.1 0.35", "Ga 33 (4 O, was 5 O) 2.38 8.9 16.4 16.3 17.1 0.22", "O 154 (In2Zn) 2.53 4.61 4.64 4.25 4.90 0.27", "In 2 (6 O) 2.58 238 189 188 200 0.47", "In 7 (5 O) 2.61 94 -157 -155 -168 0.27", "O 132 (Ga2Zn) 2.72 -4.20 4.58 4.28 4.76 0.80", "O 149 (In3) 3.01 4.59 5.10 4.77 5.31 0.71", "O 103 (InGa2Zn) 3.03 2.36 -2.72 -2.54 -2.84 0.89", "O 145 (InZn3) 3.29 -2.43 -2.13 -1.97 -2.26 0.65", "Ga 24 (4 O) 3.38 23.7 16.8 17.0 17.5 0.07", "O 74 (InGaZn) 3.40 2.82 2.88 2.72 3.01 0.26", "O 147 (In4) 3.43 -2.35 -2.21 -2.11 -2.27 0.22", "Zn 58 (4 O) 3.55 16.5 16.2 16.4 16.6 0.67", "O 166 (Ga2Zn) 3.76 6.20 6.41 6.05 6.57 0.43", "O 118 (In2Ga2) 3.90 3.94 4.39 4.25 4.46 0.47"]}, "run_times": ["r²SCAN ground state, with core levels and field gradients, in VASP, 2 runs (171 to 172 atoms): 551 to 1,320 s each on 16 vCPUs (AMD EPYC).", "LAK ground state, with core levels and field gradients, in VASP (172 atoms): 1,317 s on 16 vCPUs (AMD EPYC).", "HSE06 ground state, with core levels and field gradients, in VASP (172 atoms): 3,971 s on 16 vCPUs (AMD EPYC)."]}